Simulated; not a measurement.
{"formula": "CuPt2Se4", "space_group": "Fd-3m", "property": "plasma frequency and Fermi velocity", "method": {"name": "r²SCAN", "program": "The DFT code and BoltzTraP2 26.3.1", "known_error": "In our tests on 28 metals, its plasma frequencies missed the measured ones by 13% in the median and were mostly too high, most of all in the magnets Fe and FeSn, at 1.7 and 2.6 times the measured."}, "notes": ["BoltzTraP2 interpolated the bands from 35 irreducible k-points. The sums over the Fermi surface are at 300 K, without spin–orbit coupling. The plasma frequency is Drude's, unscreened. All electrons are taken to have one mean free path λ, which isn't calculated. Correlations that make electrons heavier are left out."], "caution": "The crystal's structure or ground state is in some doubt; see the notes after the results.", "structure": {"origin_choice": 2, "cell": {"a": 10.481}, "sites": [["Cu", "8a", 0.125, 0.125, 0.125], ["Pt", "16d", 0.5, 0.5, 0.5], ["Se", "32e", 0.2587, 0.2587, 0.2587]], "relaxed_in": "r²SCAN", "starting_structure": "a calculated one from the Alexandria database"}, "values": {"plasma_frequency_eV": 3.18, "rms_fermi_velocity_1e5_m_per_s": 3.61, "resistivity_times_mean_free_path_1e-16_ohm_m2": 19.0}, "ground_state": {"method": "r²SCAN", "program": "dft", "energy_above_hull_meV_per_atom": 45, "magnetic_order": "none"}, "notes_on_the_results": {"notes": ["On their own k-mesh, these sums have 0.61 states per eV and atom at the Fermi level.", "The remaining notes are on the crystal's structure and ground state.", "Another structure of this formula, one built by analogy with a form of CuPt₂S₄, in space group P2/m, lies 30 meV per atom below the crystal."]}, "run_times": {"this_property": ["r²SCAN single point with band energies, 2 runs (14 atoms, 6×6×6 k-mesh): 31 s (bands at 20 k-points) and 38 s (bands at 35 k-points) on 4 vCPUs (Intel Xeon).", "r²SCAN single point with band energies (14 atoms, 6×6×6 k-mesh, bands at 320 k-points): 46 s on 16 vCPUs (Intel Xeon).", "BoltzTraP2, band interpolation and Boltzmann transport, 2 runs (14 atoms, 5 bands): 3 s (20 irreducible k-points) and 3 s (35 irreducible k-points) on 4 vCPUs (Intel Xeon).", "Together these used 17 vCPU-minutes."]}}